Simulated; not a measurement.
{"formula": "Ag2TaNbO6", "space_group": "P4/mmm", "property": "relaxed structure and formation energy", "method": {"name": "r²SCAN", "program": "dft", "known_error": "On oxides and halides in our tests, it missed measured formation enthalpies by 0.07 eV per atom and volumes by 1% on average. Its competing phases and elements may have used any of our builds. Put on one zero, their energies agreed within 0.13 meV per atom in nine of ten, but about one magnetic run in fifty ended in another state."}, "notes": ["A learned potential took the relaxation's first steps, and DFT finished it. No distortion of lower symmetry was looked for, except any that an order of spins or orbitals brings, so the crystal may be unstable against one.", "The values with spin–orbit coupling rest on a further run, with no atom moved. All the others leave it out.", "The hull is built from a list of measured and predicted phases of these elements, in the same method. Most of those were relaxed by a learned potential and then loosely by DFT, which in a few left the potential's cell as it was.", "In our tests the cohesive energies of 22 transition metals missed by 0.4 eV per atom on average, and a compound carries its elements' errors in proportion.", "A label such as O1 counts that element's sites, in the structure's order.", "The formation energy is relative to fcc Ag, bcc Ta, bcc Nb and O₂ molecules.", "The relaxed crystal is itself among the listed phases, one from the Materials Project.", "r²SCAN puts Cu's and Ag's filled d levels too high, so such a compound's gap is typically 0.8 to 1.5 eV too narrow, and can close."], "structure": {"cell": {"a": 3.959, "c": 7.919}, "sites": [["Ag", "2g", 0, 0, 0.2511], ["Ta", "1c", 0.5, 0.5, 0], ["Nb", "1d", 0.5, 0.5, 0.5], ["O", "2e", 0, 0.5, 0.5], ["O", "2f", 0, 0.5, 0], ["O", "2h", 0.5, 0.5, 0.2499]], "relaxed_in": "r²SCAN", "before_relaxation": {"source": "a calculated one from the Materials Project", "space_group": "P4/mmm", "cell": {"a": 4.009, "c": 8.022}, "sites": [["Ag", "2g", 0, 0, 0.25], ["Ta", "1c", 0.5, 0.5, 0], ["Nb", "1d", 0.5, 0.5, 0.5], ["O", "2e", 0, 0.5, 0.5], ["O", "2f", 0, 0.5, 0], ["O", "2h", 0.5, 0.5, 0.2485]]}}, "values": {"formation_energy_eV_per_atom": -2.132, "energy_above_hull_meV_per_atom": 31, "cohesive_energy_eV_per_atom": 5.85, "band_gap_eV": 1.87, "gap_is_direct": false, "least_direct_gap_eV": 2.04, "density_g_per_cm3": 7.83, "volume_Å3_per_atom": 12.42, "magnetic_order": "none", "formation_energy_with_spin_orbit_eV_per_atom": -2.129, "band_gap_with_spin_orbit_eV": 1.85, "least_direct_gap_with_spin_orbit_eV": 1.92, "dimensions_of_bonding": 3, "is_polar": false, "nearest_neighbours_Å": {"Nb–O": 1.98, "Ta–O": 1.98, "Ag–O": 2.79}, "neighbours": {"Ag": "12 O (4 at 2.79, 4 at 2.80 and 4 at 2.81 Å) [AgO₁₂ cuboctahedron]", "Ta": "6 O at 1.98 Å [TaO₆ octahedron]", "Nb": "6 O at 1.98 Å [NbO₆ octahedron]", "O1": "2 Nb at 1.98 Å (180° apart) and 4 Ag at 2.79 Å", "O2": "2 Ta at 1.98 Å (180° apart) and 4 Ag at 2.81 Å", "O3": "1 Ta at 1.98 Å, 1 Nb at 1.98 Å (Ta–O–Nb 180°) and 4 Ag at 2.80 Å"}, "shortest_distances_of_other_pairs_Å": {"Ag–Nb": 3.42, "Ag–Ta": 3.43, "Ag–Ag": 3.94, "Ta–Ta": 3.96, "Nb–Nb": 3.96, "Ta–Nb": 3.96}, "lowest_mixture_of_other_formulas": [{"formula": "AgNbO3", "space_group": "C2/m", "share_of_atoms": 0.5, "formation_energy_eV_per_atom": -2.095, "structure_is_by_analogy": true}, {"formula": "AgTaO3", "space_group": "R-3c", "share_of_atoms": 0.5, "formation_energy_eV_per_atom": -2.232, "structure_is_from": "the Materials Project"}], "energy_above_that_mixture_meV_per_atom": 31}, "notes_on_the_results": {"notes": ["Through its 12 O, Ag shares faces with 6 Ag, 4 Ta and 4 Nb, and corners with 12 Ag. Through its 6 O, Ta shares faces with 8 Ag, and corners with 4 Ta (Ta–O–Ta 180°) and 2 Nb. Through its 6 O, Nb shares faces with 8 Ag, and corners with 2 Ta and 4 Nb (Nb–O–Nb 180°).", "Another structure of this formula, one from the Materials Project in space group P2_12_12, lies 21 meV per atom below the crystal. That structure has a formation energy of −2.153 eV per atom and 12.2 Å³ per atom, and is listed with 40 atoms in its primitive cell. On its own mesh of k-points, that structure's gap is 2.1 eV in r²SCAN.", "The AgNbO₃ in the mixture lies 15 meV per atom below a measured form, which is in space group Pbcm (COD 1100916).", "No moments survive from a start with parallel spins.", "The band gap is indirect, from X to Γ. The least direct gap lies at Γ."]}, "run_times": {"relaxation_and_ground_state": ["The learned potential PET-MAD, first guess at the structure, which DFT may not use (10 atoms): 11 s on 4 vCPUs (AMD EPYC).", "r²SCAN single point, 3 runs (10 atoms): from 7 s (75 k-points) to 11 s (294 k-points) on 4 vCPUs (AMD EPYC), summing to 26 s.", "r²SCAN relaxation (10 atoms, 64 k-points, 5 steps): 10 s on 4 vCPUs (AMD EPYC).", "r²SCAN single point with band energies, 2 runs (10 atoms, 64 k-points): 7 s (bands at 14 k-points) and 11 s (bands at 74 k-points) on 4 vCPUs (AMD EPYC).", "r²SCAN+SOC single point with band energies (10 atoms, 75 k-points, bands at 10 k-points): 13 s on 4 vCPUs (AMD EPYC).", "Together these used 5.2 vCPU-minutes."]}}